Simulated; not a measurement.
{"title": "Selective deposition: binding and first reactions of CF₃C₂H₄SH [3,3,3-trifluoropropanethiol] on amorphous Al₂O₃ with 7.2 OH per nm²", "notation": "A star marks what is bound to the surface.", "series": [{"series": "Selective deposition: CF₃C₂H₄SH [3,3,3-trifluoropropanethiol] on each surface", "what_changes": "the surface"}, {"series": "Selective deposition: each inhibitor on amorphous Al₂O₃ with 7.2 OH per nm²", "what_changes": "the inhibitor"}], "method": {"slab": "The slab was cut from a glass that the learned potential PET-MAD-S 1.6 quenched from the melt, and that r²SCAN+rVV10 relaxed to zero stress. Its lower part is held, and carries three split water molecules. That potential placed the water, and annealed the slab, and r²SCAN+rVV10 then chose among several forms. For this record DFT relaxed all but the 52 held atoms of the slab's 111 (Al₃₆H₁₄O₆₁), in a periodic cell of 10.36 by 10.70 Å at 90° (1.11 nm²) that is 32.5 Å high.", "dft": "Plane-wave PAW DFT, with a cutoff of 570 eV (around which the plane waves fade out), the Γ point alone, Gaussian smearing of 0.01 eV and a dipole correction. Each gas is one molecule in a box, at the same cutoff. Structures were converged on r²SCAN+rVV10's own forces, to 0.03 eV/Å unless a doubt says otherwise, by our optimiser, in which a learned potential only chooses the next point. Each energy is then a single point with a search for lower electronic states, magnetic ones included. The values in HSE06-D3(BJ), optB88-vdW, rev-vdW-DF2 and ωB97M-V are such single points on r²SCAN+rVV10's structures, and not those methods' own minima or saddles.", "search_for_poses": "Poses of the whole molecule were proposed by the learned potential PET-MAD-S 1.6.0 and another learned potential, from 240 starts and by brief heating. DFT relaxed 6 of the lowest. The bound state is the lowest that stayed whole, of those and of the reactions' own starts, and a lower one may exist.", "search_for_reactions": "The sorts of reaction were chosen by rule, from the molecule's groups and the face's sites. Each was searched with the potential PET-MAD (PET-MAD-S 1.6, learned from r²SCAN without spin), with D3(BJ) added, from many docked starts at a few sites of each kind and from the lowest poses, by climbing from half-made bonds and by driving them. A second search with a learned potential proposed further paths. DFT followed the likeliest paths of the likeliest sorts, going by their tops and by how firmly their products are held. A product is its own path's, and a lower one may lie at another site. A saddle has a negative curvature in DFT, and was followed down on both sides. No barrier was searched for between the gas, the bound state and a path's own start. A lower path, or another reaction altogether, may exist.", "warnings": "The optimiser's points go through the program's interface for dynamics, which can warn of a trajectory's energy whenever the search jumps to an unrelated structure. A real change of electronic state at a given structure shows against its single point, and is then listed as a doubt.", "states": "All of these are r²SCAN+rVV10's, unless a key names another method. An atom's number is its place in the cell, and a bonded neighbour is any atom within about 1.3 times the sum of the covalent radii, which at a saddle can be a mere contact. Energies count from the surface before the step, with any arriving gas far away. An imaginary wavenumber is from DFT's curvature along a direction that the optimiser's model gave, so its size is a lower limit. A slab's gap and edges are those of the whole thin slab at its k-points, surface states and underside included, so they aren't the material's own. Where a molecule has no bound empty level, its LUMO is a state of its box. The dipole is the whole cell's, and is positive where its positive end is on top. Lists of vibrations hold the other atoms still, and so can give a smaller imaginary one. Positions are those of the molecule and the atoms that hold it, with the vacuum along +z."}, "known_errors": ["This method's transition states missed our check against measurements: r²SCAN+rVV10 put 18 of 19, mostly of small molecules on silicon and metals, lower against the gas than experiments do, and was off by 0.38 eV on average (76% of their mean size, or 3.7 decades in a rate at 250 °C), and rev-vdW-DF2 by 0.30 eV (59%). A second check judged r²SCAN+rVV10's mean errors by pass marks that we fixed beforehand. Its measurements are mostly of small molecules, and its desorptions mostly of weakly bound ones, near 200 K. The 55 free-energy barriers to desorption from metals were 22% off, mostly too high, which passes, but is no better than guessing one value for all (rev-vdW-DF2 was 30% off, mostly too low, and misses). Without Au and Ag r²SCAN+rVV10's error is 32%, which would miss. The 31 on bare oxides and graphite were 18% off, which passes (rev-vdW-DF2 was 29% off, and misses). The 20 prefactors of desorption were 1.5 decades off, mostly too high, which only just passes, but is no better than guessing one value for all. The 16 free-energy barriers to a first reaction on metals were 26% off, mostly too low, which misses (rev-vdW-DF2 was 26% off, mostly too low, and misses). The 14 free-energy barriers to a layer's decomposition on metals were 51% off, mostly too high, which misses, and is no better than guessing one value for all (rev-vdW-DF2 was 50% off, and misses). The worst was four times too high, in a perfect layer that left its fragments no free site, and 3 more layers gave no value. The 10 chances that a precursor reacts at a collision were 4.2 decades off, too high in 8, which misses, and is no better than guessing one value for all (rev-vdW-DF2 was 4.0 decades off, too high in 8, and misses). About half of those references are our estimates from the dose that saturates a face, whereas the calculation is for its best site. The 12 chances that H₂ or CH₄ reacts at a collision with a metal were 1.6 decades off, too high in 12, which passes (rev-vdW-DF2 was 1.0 decades off, too high in 10, and passes). The 43 full layers' densities were 27% off, which misses. On metals the outcome was right for 42 of 43 molecules that react on heating, and 18 of 27 that leave whole, which misses. Another 5 of its slowest cases hadn't ended. No rate was checked for a precursor of Mo, Ru or Hf, on a native oxide, or for any precursor on a layer.", "In r²SCAN+rVV10, 39 bound states moved by 0.02 eV on average (1% of the binding), and by 0.2 eV at most. The tops of 34 fastest reactions moved by 0.11 eV (11% of the barrier): four were lower by 0.1 to 0.5 eV, and three were higher, the worst by 0.8 and 1.2 eV. Once a slower reaction's top fell by 0.5 eV, which made it the fastest. Both searches share their potentials and their rules for sites, so they can miss the same path.", "Outside the rates, energies are electronic ones, extrapolated to no smearing, with no zero-point, thermal or entropy terms and no spin–orbit coupling. They hold for this slab and coverage, and the slab's size wasn't varied for this case.", "The face is one ideal slab, without steps, defects or impurities other than any that its description names, and it carries one such molecule in each cell.", "These are calculated steps on ideal slabs, and no forecast of whether or where a film grows, even where the methods agree. A rule that we built on such steps called 22 of 50 published cases of selective deposition rightly (44%), where always saying “no selectivity” gets 25.", "The Al₂O₃ slab isn't in its lowest form. The values here count from the slab as it was prepared, unless they say otherwise."], "doubts": ["This is one patch of 1.1 nm² of one glass, whose sites differ from each other and from other patches'."], "binding": {"value": {"quantity": "adsorption energy, which is negative where it binds. With its sign turned it's the barrier to desorption, if none lies in the way of adsorption", "eV": {"r²SCAN+rVV10": -0.99, "HSE06-D3(BJ)": -0.98, "optB88-vdW": -1.06, "rev-vdW-DF2": -0.85, "ωB97M-V": -1.02}, "agreement": "The slab's 5 methods with dispersion agree on the sign, and span 0.21 eV, or 21% of r²SCAN+rVV10's value."}, "relaxed_poses_above_the_lowest_in_r²SCAN+rVV10_eV": "0.00, 0.03, 0.06, 0.09, 0.09, 0.10. These are the relaxations' own energies, before any search for a lower magnetic state.", "held_by": "1 bond between its S and the face's Al and 1 hydrogen bond between its F and the face's H", "shortest_distances_Å": {"its S to the face's Al": 2.58, "its F to the face's H": 2.1}, "states": {"the surface alone": {"bonded_neighbours_Å": {"Al89": "O90 1.82, O81 1.85, O71 1.85, O56 1.88, O78 1.93", "H107": "O106 0.96"}, "bader_charges_e": {"Al89": 2.59, "H107": 0.57}, "gap_eV": {"r²SCAN+rVV10": 4.59, "HSE06-D3(BJ)": 5.68}, "band_edges_from_the_vacuum_eV": {"r²SCAN+rVV10": {"highest_filled": -6.72, "lowest_empty": -2.14}, "HSE06-D3(BJ)": {"highest_filled": -7.6, "lowest_empty": -1.92}}, "dipole_e_Å": -0.24}, "the free molecule": {"bonded_neighbours_Å": {"F115": "C113 1.35", "S118": "H123 1.34, C117 1.82"}, "bader_charges_e": {"F115": -0.67, "S118": 0.03}, "homo_lumo_gap_eV": {"r²SCAN+rVV10": 5.52, "HSE06-D3(BJ)": 6.07}}, "the bound molecule": {"bonded_neighbours_Å": {"Al89": "O90 1.83, O71 1.88, O81 1.88, O78 1.94, O56 2.02, S118 2.58", "H107": "O106 0.95", "F115": "C113 1.34", "S118": "H123 1.34, C117 1.83, Al89 2.58"}, "bader_charges_e": {"Al89": 2.59, "H107": 0.59, "F115": -0.68, "S118": -0.06, "sum over the atoms from the gas": 0.01}, "gap_eV": {"r²SCAN+rVV10": 4.63, "HSE06-D3(BJ)": 5.7}, "dipole_e_Å": -0.03}}, "vibrations": {"method": "r²SCAN+rVV10, harmonic, with imaginary wavenumbers written as negative", "moving_atoms": "C3H6F3S", "zero_point_energy_less_the_reactants_eV": 0.06, "wavenumbers_per_cm": [3814, 3119, 3097, 3055, 3040, 2677, 1487, 1473, 1384, 1323, 1289, 1239, 1221, 1133, 1087, 1075, 961, 905, 829, 781, 756, 652, 633, 551, 532, 486, 388, 362, 288, 261, 196, 174, 133, 100, 74, 59, 53, 46, 25]}, "positions_Å": "O56 8.60 5.93 13.54; O71 8.94 6.79 15.94; O78 6.48 7.15 14.84; O81 6.03 4.70 14.90; Al89 7.62 5.63 15.28; O90 8.65 4.13 15.39; O106 -0.33 2.38 17.34; H107 0.34 3.01 17.59; F112 2.24 5.55 17.42; C113 2.93 4.70 18.21; F114 2.79 5.16 19.47; F115 2.31 3.51 18.15; C116 4.37 4.57 17.81; C117 5.11 5.90 17.93; S118 6.90 5.61 17.76; H119 4.40 4.18 16.79; H120 4.81 3.83 18.48; H121 4.95 6.34 18.91; H122 4.78 6.62 17.17; H123 7.29 6.86 18.05"}, "reactions": [{"sort": "condensation of its S–H with the face's O–H group", "equation": "OH* + CF₃C₂H₄SH → C₃H₄F₃S* + H₂O", "reacting_bonds": {"where_the_path's_search_began": "in place of an OH bonded to one Al, with the molecule's hydrogen going straight to the OH", "bonds_to_form": ["H123–O106", "Al75–S118"], "bonds_to_break": ["S118–H123"], "bonds_free_to_break_or_stay": ["Al75–O106"]}, "outcome": "One saddle was found on the path. Another proposed path has a saddle 0.76 eV lower in r²SCAN+rVV10, but was passed over, as its product was poorer or its other stages higher or not found.", "values": [{"quantity": "barrier, from the bound molecule to the highest saddle", "eV": {"r²SCAN+rVV10": 0.87, "HSE06-D3(BJ)": 0.89, "optB88-vdW": 0.94, "rev-vdW-DF2": 0.88, "ωB97M-V": 0.97}, "agreement": "The slab's 5 methods with dispersion span 0.10 eV, or 11% of r²SCAN+rVV10's value."}, {"quantity": "energy of the highest saddle, from the reactants apart", "eV": {"r²SCAN+rVV10": -0.12, "HSE06-D3(BJ)": -0.09, "optB88-vdW": -0.12, "rev-vdW-DF2": 0.03, "ωB97M-V": -0.05}, "agreement": "The slab's 5 methods with dispersion lie on both sides of zero, and span 0.15 eV, or 125% of r²SCAN+rVV10's value."}, {"quantity": "reaction energy with all the products on the surface, from the reactants apart", "eV": {"r²SCAN+rVV10": -0.95, "HSE06-D3(BJ)": -0.98, "optB88-vdW": -0.96, "rev-vdW-DF2": -0.79, "ωB97M-V": -0.97}, "agreement": "The slab's 5 methods with dispersion agree on the sign, and span 0.19 eV, or 20% of r²SCAN+rVV10's value."}, {"quantity": "reaction energy with the by-product in the gas, from the reactants apart", "eV": {"r²SCAN+rVV10": 0.01, "HSE06-D3(BJ)": -0.12, "optB88-vdW": -0.08, "rev-vdW-DF2": 0.04, "ωB97M-V": -0.04}, "agreement": "The slab's 5 methods with dispersion disagree on the sign, and span 0.16 eV."}, {"quantity": "desorption energy of the by-product, which includes the surface's relaxation afterwards, with no barrier searched for", "eV": {"r²SCAN+rVV10": 0.95, "HSE06-D3(BJ)": 0.85, "optB88-vdW": 0.89, "rev-vdW-DF2": 0.83, "ωB97M-V": 0.93}, "agreement": "The slab's 5 methods with dispersion agree on the sign, and span 0.12 eV, or 13% of r²SCAN+rVV10's value."}], "states": [{"state": "the path's start", "is": "a minimum", "energy_eV": -0.79, "lengths_Å": {"H123–O106": 1.7, "Al75–S118": 3.61, "S118–H123": 1.37, "Al75–O106": 1.74}, "bonded_neighbours_Å": {"Al75": "O106 1.74, O90 1.76, O77 1.85, O100 1.87, O79 2.21", "O106": "H107 0.96, Al75 1.74", "S118": "H123 1.37, C117 1.82", "H123": "S118 1.37"}, "bader_charges_e": {"Al75": 2.59, "O106": -1.4, "S118": -0.2, "H123": 0.17, "sum over the atoms from the gas": -0.05}, "gap_eV": {"r²SCAN+rVV10": 3.84, "HSE06-D3(BJ)": 4.61}, "dipole_e_Å": -0.18}, {"state": "the saddle", "is": "a saddle", "energy_eV": -0.12, "lengths_Å": {"H123–O106": 1.02, "Al75–S118": 2.79, "Al75–O106": 1.92}, "angles_deg": {"S118–H123–O106": 135, "Al75–O106–H123": 99, "H123–S118–Al75": 55, "O106–Al75–S118": 70}, "imaginary_wavenumber_per_cm": 64, "bonded_neighbours_Å": {"Al75": "O90 1.81, O77 1.87, O100 1.87, O106 1.92, O79 2.04, S118 2.79", "O106": "H107 0.97, H123 1.02, Al75 1.92", "S118": "C117 1.83, Al75 2.79", "H123": "O106 1.02"}, "bader_charges_e": {"Al75": 2.58, "O106": -1.32, "S118": -0.68, "H123": 0.6}, "gap_eV": {"r²SCAN+rVV10": 3.21, "HSE06-D3(BJ)": 3.92}, "dipole_e_Å": -0.26}, {"state": "the path's end", "is": "a minimum", "energy_eV": -0.95, "lengths_Å": {"H123–O106": 0.97, "Al75–S118": 2.26, "S118–H123": 5.51, "Al75–O106": 3.96}, "bonded_neighbours_Å": {"Al75": "O90 1.78, O77 1.86, O100 1.89, O79 2.10, S118 2.26", "O106": "H123 0.97, H107 0.97, Al89 2.01", "S118": "C117 1.83, Al75 2.26", "H123": "O106 0.97"}, "bader_charges_e": {"Al75": 2.54, "O106": -1.23, "S118": -0.79, "H123": 0.62}, "gap_eV": {"r²SCAN+rVV10": 3.47, "HSE06-D3(BJ)": 4.23}, "dipole_e_Å": -0.07, "other_bonds_since_the_reactants": "Al89–O106 formed"}, {"state": "the surface after the step", "is": "a minimum", "lengths_Å": {"Al75–S118": 2.25}, "bonded_neighbours_Å": {"Al75": "O90 1.78, O77 1.86, O100 1.89, O79 2.13, S118 2.25", "S118": "C117 1.83, Al75 2.25"}, "bader_charges_e": {"Al75": 2.54, "S118": -0.78}, "gap_eV": {"r²SCAN+rVV10": 3.26, "HSE06-D3(BJ)": 4.02}, "band_edges_from_the_vacuum_eV": {"r²SCAN+rVV10": {"highest_filled": -5.64, "lowest_empty": -2.38}, "HSE06-D3(BJ)": {"highest_filled": -6.18, "lowest_empty": -2.16}}, "dipole_e_Å": -0.4}, {"state": "the leaving gas", "is": "a molecule of H₂O", "lengths_Å": {"H123–O106": 0.96}, "bonded_neighbours_Å": {"O106": "H123 0.96, H107 0.96", "H123": "O106 0.96"}, "bader_charges_e": {"O106": -1.14, "H123": 0.57}, "homo_lumo_gap_eV": {"r²SCAN+rVV10": 7.22, "HSE06-D3(BJ)": 7.97}}], "vibrations_at_its_top": {"method": "r²SCAN+rVV10, harmonic, with imaginary wavenumbers written as negative", "moving_atoms": "C3H7F3OS", "zero_point_energy_less_the_reactants_eV": 0.09, "wavenumbers_per_cm": [3761, 3510, 3116, 3089, 3056, 3042, 2755, 1481, 1452, 1443, 1368, 1323, 1272, 1230, 1213, 1125, 1082, 1050, 1038, 935, 856, 831, 762, 757, 696, 671, 637, 546, 535, 469, 392, 361, 359, 332, 245, 175, 147, 123, 119, 85, 62, 61, 54, 32, -23]}, "positions_Å": {"the saddle": "Al75 9.25 2.51 15.87; O77 9.25 0.98 14.80; O79 10.67 2.90 14.46; O90 8.63 4.10 15.29; O100 7.82 1.54 16.60; O106 9.72 3.42 17.50; H107 10.04 4.33 17.38; F112 15.47 2.23 18.12; C113 15.07 0.95 18.34; F114 15.63 0.22 17.32; F115 15.68 0.54 19.46; C116 13.58 0.79 18.40; C117 12.85 1.35 17.19; S118 11.07 0.96 17.32; H119 13.24 1.29 19.31; H120 13.39 -0.28 18.49; H121 13.24 0.88 16.28; H122 13.00 2.42 17.10; H123 10.42 2.77 17.86", "the surface after the step": "Al75 9.16 2.49 15.85; O77 9.37 0.90 14.90; O79 10.66 2.89 14.39; O90 8.65 4.12 15.36; O100 7.56 1.58 16.31; F112 14.72 2.89 18.05; C113 14.31 1.63 18.31; F114 14.77 0.87 17.28; F115 14.98 1.22 19.40; C116 12.83 1.53 18.50; C117 12.03 2.00 17.29; S118 10.28 2.22 17.78; H119 12.58 2.15 19.37; H120 12.60 0.49 18.75; H121 12.11 1.25 16.49; H122 12.43 2.94 16.92"}}, {"sort": "scission of its S–H bond", "equation": "CF₃C₂H₄SH → C₃H₄F₃S* + H*, by S–H scission", "reacting_bonds": {"where_the_path's_search_began": "with the molecule's H brought to an O atom bonded to three Al, and its S to an Al atom bonded to five O, across the bond between those", "bonds_to_form": ["H123–O78", "S118–Al89"], "bonds_to_break": ["S118–H123"], "bonds_free_to_break_or_stay": ["O78–Al89"]}, "outcome": "One saddle was found on the path. Another proposed path has a saddle 0.14 eV lower in r²SCAN+rVV10, but was passed over, as its product was poorer or its other stages higher or not found.", "values": [{"quantity": "barrier, from the bound molecule to the highest saddle", "eV": {"r²SCAN+rVV10": 0.88, "HSE06-D3(BJ)": 0.88, "optB88-vdW": 0.9, "rev-vdW-DF2": 0.8, "ωB97M-V": 1.06}, "agreement": "The slab's 5 methods with dispersion span 0.26 eV, or 30% of r²SCAN+rVV10's value."}, {"quantity": "energy of the highest saddle, from the reactants apart", "eV": {"r²SCAN+rVV10": -0.11, "HSE06-D3(BJ)": -0.1, "optB88-vdW": -0.16, "rev-vdW-DF2": -0.05, "ωB97M-V": 0.04}, "agreement": "The slab's 5 methods with dispersion disagree on the sign, and span 0.20 eV, or 182% of r²SCAN+rVV10's value."}, {"quantity": "reaction energy with all the products on the surface, from the reactants apart", "eV": {"r²SCAN+rVV10": -0.61, "HSE06-D3(BJ)": -0.58, "optB88-vdW": -0.73, "rev-vdW-DF2": -0.55, "ωB97M-V": -0.64}, "agreement": "The slab's 5 methods with dispersion agree on the sign, and span 0.18 eV, or 30% of r²SCAN+rVV10's value."}], "states": [{"state": "the saddle", "is": "a saddle", "energy_eV": -0.11, "lengths_Å": {"H123–O78": 1.25, "S118–Al89": 2.39, "S118–H123": 1.68, "O78–Al89": 2.35}, "angles_deg": {"S118–H123–O78": 150, "Al89–O78–H123": 69, "H123–S118–Al89": 63, "O78–Al89–S118": 73}, "imaginary_wavenumber_per_cm": 923, "bonded_neighbours_Å": {"O78": "H123 1.25, Al72 1.78, Al65 1.79, Al89 2.35", "Al89": "O90 1.76, O81 1.85, O71 1.85, O56 2.16, O78 2.35, S118 2.39", "S118": "H123 1.68, C117 1.83, Al89 2.39", "H123": "O78 1.25, S118 1.68"}, "bader_charges_e": {"O78": -1.59, "Al89": 2.57, "S118": -0.6, "H123": 0.45, "sum over the atoms from the gas": -0.13}, "gap_eV": {"r²SCAN+rVV10": 4.59, "HSE06-D3(BJ)": 5.45}, "dipole_e_Å": -0.36}, {"state": "the path's end", "is": "a minimum", "energy_eV": -0.61, "lengths_Å": {"H123–O78": 0.97, "S118–Al89": 2.22, "S118–H123": 3.93, "O78–Al89": 2.99}, "bonded_neighbours_Å": {"O78": "H123 0.97, Al65 1.80, Al72 1.82", "Al89": "O90 1.74, O71 1.83, O81 1.84, S118 2.22", "S118": "C117 1.84, Al89 2.22", "H123": "O78 0.97"}, "bader_charges_e": {"O78": -1.52, "Al89": 2.53, "S118": -0.79, "H123": 0.64, "sum over the atoms from the gas": -0.18}, "gap_eV": {"r²SCAN+rVV10": 3.62, "HSE06-D3(BJ)": 4.39}, "dipole_e_Å": -0.4, "other_bonds_since_the_reactants": "O56–Al89 parted"}]}], "rates": {"about": "Rates are by transition-state theory, from each named method's energies on r²SCAN+rVV10's structures, with a value for each temperature. The spread is the range of the methods' logarithms. rev-vdW-DF2 and optB88-vdW are close kin, so their agreement shows little. Gases are ideal, with their translation, rigid rotation, symmetry number and spin. Calculated vibrations are r²SCAN+rVV10's harmonic ones, of the whole molecule and of the surface's light atoms that it engages. A small imaginary one counts as real, and any under 50 cm⁻¹ is raised to that. Estimated vibrations come from a rule of ours, which turns a gas's rigid motions into soft vibrations and is fitted to calculated ones, so their prefactors are only typical ones. On 919 calculated states, most of them outside that fit, it misses the free energy's thermal part by 12% on average (about 13-fold in a rate at 280 °C), and by far more with bulky ligands, so it's shifted to match a like calculated state where there is one. Every site is taken to cover 0.2 nm², to match the calculated one, to ignore its neighbours and to trap each molecule that strikes it while it's empty. Desorption follows from that by detailed balance. “At once” marks a constant over kT/h, about 10¹³ s⁻¹, where this theory fails and no spread is given. A reaction's rate is how fast an unreacted site is converted for good, if that were its only reaction. A product can fall back until its by-product leaves, or until a further step uses it up, which is assumed to take a second. Only the time that a site spends unreacted is counted, so a rate can exceed that step's. The rate includes the wait for a molecule, so it can't exceed the collisions, and methods that all reach that limit may still differ on the barrier. Tunnelling, other conformers and a weakly bound molecule's free gliding are left out, so the spread isn't the whole error. These are single steps on an ideal face, and not rates of growth.", "celsius": [150, 250, 350, 450], "gas_pressure_Pa": 10, "log10_collisions_with_a_site_per_second": [4.4, 4.3, 4.3, 4.2], "the_whole_molecule": {"vibrations": "calculated", "entropy_of_adsorption_J_per_mol_K_at_250_C_and_1_bar": -190, "desorption": {"log10_prefactor_per_second_at_250_C": 18.0, "arrhenius_activation_energy_eV_at_250_C": {"r²SCAN+rVV10": 0.87, "rev-vdW-DF2": 0.73, "optB88-vdW": 0.94, "HSE06-D3(BJ)": 0.86, "ωB97M-V": 0.89}, "log10_rate_constant_per_second": {"r²SCAN+rVV10": [7.7, 9.7, 11.0, 11.9], "rev-vdW-DF2": [9.3, 11.0, 12.1, 12.9], "optB88-vdW": [6.8, 9.0, 10.4, 11.4], "HSE06-D3(BJ)": [7.7, 9.7, 11.0, 12.0], "ωB97M-V": [7.4, 9.4, 10.8, 11.7], "spread": [2.5, 2.0, 1.7, 1.5]}}, "log10_share_of_sites_taken_if_it_did_not_react": {"r²SCAN+rVV10": [-3.3, -5.4, -6.7, -7.7], "rev-vdW-DF2": [-4.9, -6.7, -7.8, -8.6], "optB88-vdW": [-2.5, -4.7, -6.1, -7.2], "HSE06-D3(BJ)": [-3.4, -5.4, -6.8, -7.7], "ωB97M-V": [-3.0, -5.1, -6.5, -7.5], "spread": [2.4, 2.0, 1.7, 1.4]}}, "reactions": [{"equation": "OH* + CF₃C₂H₄SH → C₃H₄F₃S* + H₂O", "vibrations": "calculated", "over_its_transition_state_from_the_bound_molecule": {"log10_prefactor_per_second_at_250_C": 12.0, "arrhenius_activation_energy_eV_at_250_C": {"r²SCAN+rVV10": 0.9, "rev-vdW-DF2": 0.91, "optB88-vdW": 0.97, "HSE06-D3(BJ)": 0.91, "ωB97M-V": 0.99}, "log10_rate_constant_per_second": {"r²SCAN+rVV10": [1.3, 3.4, 4.8, 5.8], "rev-vdW-DF2": [1.2, 3.3, 4.7, 5.7], "optB88-vdW": [0.5, 2.7, 4.2, 5.3], "HSE06-D3(BJ)": [1.1, 3.2, 4.6, 5.6], "ωB97M-V": [0.2, 2.5, 4.0, 5.1], "spread": [1.1, 0.9, 0.8, 0.7]}}, "log10_reverse_rate_constant_per_second": {"r²SCAN+rVV10": [2.2, 3.9, 5.1, 6.0], "rev-vdW-DF2": [2.2, 4.0, 5.2, 6.0], "optB88-vdW": [3.8, 5.0, 5.9], "HSE06-D3(BJ)": [1.5, 3.4, 4.7, 5.6], "ωB97M-V": [1.1, 3.0, 4.4, 5.3]}, "desorption_of_its_by_product": {"log10_prefactor_per_second_at_250_C": 15.6, "arrhenius_activation_energy_eV_at_250_C": {"r²SCAN+rVV10": 0.83, "rev-vdW-DF2": 0.7, "optB88-vdW": 0.76, "HSE06-D3(BJ)": 0.73, "ωB97M-V": 0.8}, "log10_rate_constant_per_second": {"r²SCAN+rVV10": [5.7, 7.6, 8.9, 9.8], "rev-vdW-DF2": [7.2, 8.8, 9.9, 10.6], "optB88-vdW": [6.5, 8.3, 9.4, 10.2], "HSE06-D3(BJ)": [6.9, 8.6, 9.7, 10.5], "ωB97M-V": [6.0, 7.8, 9.1, 9.9], "spread": [1.5, 1.2, 1.0, 0.8]}}, "log10_chance_that_a_colliding_molecule_reacts_before_it_leaves": {"rev-vdW-DF2": [-8.1, -7.7, -7.4, -7.2], "HSE06-D3(BJ)": [-6.6, -6.5, -6.4], "ωB97M-V": [-7.2, -7.0, -6.8, -6.7]}, "log10_rate_per_site_per_second_if_it_were_the_only_reaction": {"rev-vdW-DF2": [-3.7, -3.4, -3.1, -2.9], "HSE06-D3(BJ)": [-2.3, -2.2, -2.1, -2.1], "ωB97M-V": [-2.8, -2.7, -2.5, -2.4]}}, {"equation": "CF₃C₂H₄SH → C₃H₄F₃S* + H*, by S–H scission", "note": "By r²SCAN+rVV10 at 150 °C its product mostly falls back, so its rate rests on the assumed further step, and would be higher if that is quicker.", "vibrations": "calculated and estimated", "over_its_transition_state_from_the_bound_molecule": {"log10_prefactor_per_second_at_250_C": 12.0, "log10_rate_constant_per_second": {"r²SCAN+rVV10": [1.3, 3.4, 4.7, 5.7], "rev-vdW-DF2": [2.2, 4.1, 5.4], "optB88-vdW": [1.0, 3.1, 4.5, 5.5], "HSE06-D3(BJ)": [1.2, 3.3, 4.7, 5.7], "ωB97M-V": [-0.9, 1.6, 3.3, 4.5]}}, "log10_rate_per_site_per_second_if_it_were_the_only_reaction": {"r²SCAN+rVV10": [-9.3, -10.4, -11.1, -11.6], "rev-vdW-DF2": [-10.1, -11.0, -11.6, -12.1], "optB88-vdW": [-7.9, -9.2, -10.2, -10.8], "HSE06-D3(BJ)": [-9.6, -10.6, -11.3, -11.8], "ωB97M-V": [-8.9, -10.1, -10.9, -11.4], "spread": [2.2, 1.8, 1.4, 1.3]}}]}, "run_times": ["placing of the adsorbate's starts, by geometry alone: 4 s on 4 vCPUs (AMD EPYC).", "relaxations with a learned potential, and not DFT, 2 runs (123 atoms): 2 to 59 s each on one shared H100.", "anneals by molecular dynamics, and relaxations with a learned potential, and not DFT, 3 runs (120 to 123 atoms): 33 to 58 s each on one shared H100.", "search for poses with the learned potential PET-MAD-S 1.6.0 and D3 (123 atoms): 1,918 s on 16 vCPUs (AMD EPYC).", "r²SCAN+rVV10 relaxation, with the learned potential PET-MAD choosing the steps, 11 runs (111 to 123 atoms): 30 to 176 s each on 16 vCPUs (AMD EPYC, Intel Xeon).", "r²SCAN+rVV10 single point, with a search for lower electronic states, 12 runs (111 to 123 atoms): 49 to 244 s each on 16 vCPUs (AMD EPYC, Intel Xeon).", "r²SCAN+rVV10 relaxation of a molecule in the DFT code, with the learned potential PET-MAD choosing the steps, 2 runs (3 to 12 atoms): 24 to 29 s each on 8 vCPUs (AMD EPYC, Intel Xeon).", "r²SCAN+rVV10 single point of a molecule in the DFT code, with a search for lower electronic states, 2 runs (3 to 12 atoms): 35 to 38 s each on 8 vCPUs (AMD EPYC, Intel Xeon).", "search for the step's paths with the learned potential PET-MAD and D3(BJ), 2 runs (123 atoms): 6,049 to 6,240 s each on 16 vCPUs (AMD EPYC, Intel Xeon).", "first guesses at the step's saddles with the learned potential PET-MAD and D3(BJ), 2 runs (123 atoms): 379 to 554 s each on 16 vCPUs (AMD EPYC, Intel Xeon).", "searches for saddles and their ends with a learned potential, and not DFT, 6 runs (123 atoms): 31 to 304 s each on one shared H100.", "turning groups about their bonds, with no energies, 2 runs: 5 s each on 4 vCPUs (AMD EPYC).", "checks of the proposed structures with the learned potential PET-MAD and D3(BJ), 2 runs (123 atoms): 220 to 235 s each on 8 vCPUs (Intel Xeon).", "r²SCAN+rVV10 search for saddles and their ends in the DFT code, with the learned potential PET-MAD choosing the steps, 2 runs (123 atoms): 652 to 3,226 s each on 32 vCPUs (AMD EPYC, Intel Xeon).", "rev-vdW-DF2 single point of a molecule in the DFT code, with a search for lower electronic states, 2 runs (3 to 12 atoms): 25 to 29 s each on 8 vCPUs (AMD EPYC, Intel Xeon).", "optB88-vdW single point of a molecule in the DFT code, with a search for lower electronic states, 2 runs (3 to 12 atoms): 23 to 26 s each on 8 vCPUs (AMD EPYC, Intel Xeon).", "HSE06-D3(BJ) single point of a molecule in the DFT code, with a search for lower electronic states, 2 runs (3 to 12 atoms): 28 to 150 s each on 8 vCPUs (Intel Xeon).", "ωB97M-V single point of a molecule in the DFT code, with a search for lower electronic states, 2 runs (3 to 12 atoms): 78 to 319 s each on 8 vCPUs (Intel Xeon).", "rev-vdW-DF2 single point, with a search for lower electronic states, 2 runs (111 to 123 atoms): 43 to 61 s each on 16 vCPUs (AMD EPYC).", "optB88-vdW single point, with a search for lower electronic states, 2 runs (111 to 123 atoms): 43 to 50 s each on 16 vCPUs (AMD EPYC).", "HSE06-D3(BJ) single point, with a search for lower electronic states (111 atoms): 11 s on one H200.", "ωB97M-V single point, with a search for lower electronic states (111 atoms): 22 s on one H200.", "rev-vdW-DF2 single points on 4 structures in the DFT code, with a search for lower electronic states (123 atoms): 178 s on 16 vCPUs (AMD EPYC).", "optB88-vdW single points on 4 structures in the DFT code, with a search for lower electronic states (123 atoms): 684 s on 16 vCPUs (Intel Xeon).", "HSE06-D3(BJ) single points on 4 structures in the DFT code, with a search for lower electronic states (123 atoms): 668 s on 16 vCPUs (AMD EPYC).", "ωB97M-V single points on 4 structures in the DFT code, with a search for lower electronic states (123 atoms): 4,719 s on 16 vCPUs (Intel Xeon).", "rev-vdW-DF2 single points on 3 structures in the DFT code, with a search for lower electronic states (123 atoms): 186 s on 16 vCPUs (Intel Xeon).", "optB88-vdW single points on 3 structures in the DFT code, with a search for lower electronic states (123 atoms): 333 s on 16 vCPUs (Intel Xeon).", "HSE06-D3(BJ) single points on 3 structures in the DFT code, with a search for lower electronic states (123 atoms): 738 s on 16 vCPUs (Intel Xeon).", "ωB97M-V single points on 3 structures in the DFT code, with a search for lower electronic states (123 atoms): 1,203 s on 16 vCPUs (AMD EPYC).", "r²SCAN+rVV10 force constants by finite differences in the DFT code, 8 runs (111 to 123 atoms): 146 to 763 s each on 16 vCPUs (AMD EPYC, Intel Xeon).", "r²SCAN+rVV10 force constants by finite differences in the DFT code, 2 runs (3 to 12 atoms): 217 to 311 s each on 8 vCPUs (AMD EPYC, Intel Xeon).", "HSE06-D3(BJ) single point, with a search for lower electronic states (123 atoms): 147 s on 16 vCPUs (AMD EPYC).", "ωB97M-V single point, with a search for lower electronic states (123 atoms): 1,120 s on 16 vCPUs (Intel Xeon)."]}